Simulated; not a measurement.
{"formula": "Mn2AlCr3S8", "space_group": "R-3m", "property": "electronic permittivity and Born charges", "method": {"name": "HSE06 perturbation theory, with the ions held, on the structure from r²SCAN, in its magnetic order", "program": "dft", "known_error": "In our tests of HSE06 on 15 magnetic insulators, beside four in which it gave no value or didn't finish, the electronic permittivity was typically 6% from the measured one, and no crystal's mean error was much over 10%, except in two compounds of Eu, whose values were 20 and 51% too high."}, "notes": ["The indices and the reflectance, at normal incidence, hold well below the gap and above the vibrations, and the polarisability is by Clausius and Mossotti's relation. A single permittivity is a mean over directions, and the single index and the reflectance follow from the mean electronic permittivity. The principal indices are listed lowest first, and the birefringence is their spread.", "Tensors have x along a and y in the plane of a and b, and a Born tensor is that of the atom at its site's listed position, with a row for each direction of the field. An element's sites are numbered in the structure's order.", "The structure's stability wasn't tested in HSE06.", "The remaining notes are on the crystal's structure and ground state.", "r²SCAN can choose the wrong magnetic order, or give one to a crystal that really has none."], "caution": "Some of these results are doubtful; see the notes after them.", "structure": {"cell": {"a": 7.162, "c": 17.458}, "sites": [["Mn", "6c", 0, 0, 0.3757], ["Al", "3a", 0, 0, 0], ["Cr", "9d", 0.5, 0, 0.5], ["S", "6c", 0, 0, 0.2383], ["S", "18h", 0.1518, 0.8482, 0.0864]], "relaxed_in": "r²SCAN", "starting_structure": "a calculated one, made by putting other elements into a structure from the Materials Project or the Crystallography Open Database and relaxing it with the learned potential PET-OMat"}, "values": {"electronic_permittivity": 6.89, "refractive_index": 2.62, "principal_refractive_indices": [2.571, 2.65, 2.65], "birefringence": 0.079, "reflectance_below_the_gap": 0.201, "electronic_polarisability_Å3_per_formula_unit": 40.9, "electronic_permittivity_tensor": [[7.02, 0, 0], [0, 7.02, 0], [0, 0, 6.61]], "born_charges_e": [{"site": "Mn", "mean": 2.12, "tensor": [[2.02, 0, 0], [0, 2.02, 0], [0, 0, 2.33]]}, {"site": "Al", "mean": 3.07, "tensor": [[2.4, 0, 0], [0, 2.4, 0], [0, 0, 4.42]]}, {"site": "Cr", "mean": 2.23, "tensor": [[1.74, 0, 0], [0, 3.34, -0.41], [0, -0.28, 1.61]]}, {"site": "S1", "mean": -1.77, "tensor": [[-1.7, 0, 0], [0, -1.7, 0], [0, 0, -1.91]]}, {"site": "S2", "mean": -1.75, "tensor": [[-1.78, 0, 0.16], [0, -1.78, -0.09], [0.26, -0.15, -1.68]]}]}, "ground_state": {"method": "r²SCAN", "program": "dft", "energy_above_hull_meV_per_atom": 0, "magnetic_order": "antiferromagnetic"}, "notes_on_the_results": {"notes": ["Where the gap without exact exchange is narrow or closed, as it is here, HSE06's electronic permittivity can be far off.", "The remaining notes are on the crystal's structure and ground state.", "Without a U, the gap in r²SCAN of a compound with moments on an open d shell can be several times too narrow."]}, "run_times": {"this_property": ["HSE06 single point (28 atoms, 16 k-points, spin-polarised): 61 s on 16 vCPUs (AMD EPYC).", "HSE06 DFPT permittivity and Born charges with their ground state (28 atoms, 16 k-points, further k-points of its own for the field's response, spin-polarised): 9.6 min on 32 vCPUs (AMD EPYC).", "Together these used 5.4 vCPU-hours."]}}